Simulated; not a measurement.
{"formula": "ZrTi2Te", "space_group": "Cmcm", "property": "electric field gradients and quadrupole couplings", "method": {"name": "r²SCAN", "program": "dft", "known_error": "In our tests on 74 crystals, 83 quadrupole couplings of various elements lay typically 10% from the measured ones, and within 25% four times in five, though small ones can be far off."}, "notes": ["The gradients are for atoms at rest. Vzz is the tensor's principal value of largest size. A coupling is the size of eQVzz/h, for the isotope's tabulated quadrupole moment Q (Stone, IAEA, INDC(NDS)-0833, 2021).", "Spin–orbit coupling is left out, which can move the gradients at and beside Te. In our tests it moved some heavy elements' by next to nothing, and Bi's in Bi₂Se₃ by over half."], "caution": "Some of these results are doubtful; see the notes after them.", "values": {"sites": {"Zr": {"Vzz_1e21_V_per_m2": 7.43, "asymmetry": 0.17, "isotope": "91Zr", "quadrupole_coupling_size_MHz": 31.6, "highest_NQR_line_MHz": 9.43}, "Ti": {"Vzz_1e21_V_per_m2": -1.93, "asymmetry": 0.45, "Vzz_axis": "at 80° to its shortest bond (to Te)", "isotope": "49Ti", "quadrupole_coupling_size_MHz": 11.5, "highest_NQR_line_MHz": 2.41}, "Te": {"Vzz_1e21_V_per_m2": -2.98, "asymmetry": 0.39}}}, "structure": {"cell": {"a": 3.705, "b": 10.336, "c": 8.323}, "sites": [["Zr", "4c", 0, 0.0493, 0.25], ["Ti", "8f", 0, 0.3678, 0.0396], ["Te", "4c", 0, 0.7674, 0.25]], "relaxed_in": "r²SCAN", "starting_structure": "a calculated one from the Alexandria database"}, "ground_state": {"method": "r²SCAN", "program": "dft", "energy_above_hull_meV_per_atom": 55, "magnetic_order": "none"}, "notes_on_the_results": {"notes": ["At Zr and Te, a coarser mesh of k-points may change the gradient by up to a quarter, or by 0.04 × 10²¹ V/m² where it is small.", "The remaining notes are on the crystal's structure and ground state.", "Another structure of this formula, one from Alexandria in space group Cmcm too but with its atoms arranged differently, lies 51 meV per atom below the crystal."]}, "run_times": {"this_property": ["r²SCAN single point with electric field gradients, 2 runs (8 atoms): 7 s (1,176 k-points) and 11 s (2,520 k-points) on 16 vCPUs (AMD EPYC)."]}}